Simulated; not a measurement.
{"formula": "Zr4NiPd", "space_group": "Cmmm", "property": "plasma frequency and Fermi velocity", "method": {"name": "r²SCAN", "program": "The DFT code and BoltzTraP2 26.3.1", "known_error": "In our tests on 28 metals, its plasma frequencies missed the measured ones by 13% in the median and were mostly too high, most of all in the magnets Fe and FeSn, at 1.7 and 2.6 times the measured."}, "notes": ["BoltzTraP2 interpolated the bands from 5387 irreducible k-points. The sums over the Fermi surface are at 300 K, without spin–orbit coupling. The plasma frequency is Drude's, unscreened. All electrons are taken to have one mean free path λ, which isn't calculated. Correlations that make electrons heavier are left out."], "caution": "The crystal's structure or ground state is in some doubt; see the notes after the results.", "structure": {"cell": {"a": 4.649, "b": 10.728, "c": 4.648}, "sites": [["Zr", "4i", 0, 0.3457, 0], ["Zr", "4j", 0, 0.1535, 0.5], ["Ni", "2a", 0, 0, 0], ["Pd", "2c", 0.5, 0, 0.5]], "relaxed_in": "r²SCAN", "starting_structure": "a calculated one from the Open Quantum Materials Database"}, "values": {"plasma_frequency_eV": 4.35, "rms_fermi_velocity_1e5_m_per_s": 4.53, "resistivity_times_mean_free_path_1e-16_ohm_m2": 12.7, "lowest_plasma_frequency_eV": 4.24, "highest_plasma_frequency_eV": 4.49, "resistivity_times_mean_free_path_along_best_axis_1e-16_ohm_m2": 12.0, "resistivity_times_mean_free_path_along_worst_axis_1e-16_ohm_m2": 13.3}, "ground_state": {"method": "r²SCAN", "program": "dft", "energy_above_hull_meV_per_atom": 52, "magnetic_order": "none"}, "notes_on_the_results": {"notes": ["The plasma frequency is 4.49 eV along a, 4.32 along c and 4.24 along b, with a root mean square of 4.35. On their own k-mesh, these sums have 0.68 states per eV and atom at the Fermi level.", "The resistivity times λ is 12.0 × 10⁻¹⁶ Ω m² along a, 13.0 along b and 13.3 along c, with a harmonic mean of 12.7.", "The remaining notes are on the crystal's structure and ground state.", "Another structure of this formula, one from Alexandria in space group P4/mcc, lies 47 meV per atom below the crystal."]}, "run_times": {"this_property": ["r²SCAN single point with band energies (6 atoms, 420 k-points, bands at 117 k-points): 28 s on 4 vCPUs (Intel Xeon).", "r²SCAN single point with band energies, 12 runs (6 atoms, 420 k-points): from 9 s (bands at 320 k-points) to 42 s (bands at 1,347 k-points) on 16 vCPUs, summing to 3.4 min.", "BoltzTraP2, band interpolation and Boltzmann transport, 4 runs (6 atoms): from 4 s (5 bands, 117 irreducible k-points) to 25 s (8 bands, 2,020 irreducible k-points) on 4 vCPUs (AMD EPYC), summing to 43 s.", "BoltzTraP2, band interpolation and Boltzmann transport (6 atoms, 8 bands, 5,387 irreducible k-points): 1.8 min on 32 vCPUs (AMD EPYC).", "Together these used 1.9 vCPU-hours."]}}